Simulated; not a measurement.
{"material": "amorphous Hf₃₉Zr₃₆La₂₅ oxynitride with 6% N", "nominal_atomic_percent": {"Hf": 13.83, "La": 8.86, "N": 3.87, "O": 60.67, "Zr": 12.76}, "how_its_cells_were_made": "The learned potential PET-MAD-S 1.6 cooled 6 melts of about 102 atoms (starting temperature 4300 to 4500 K) at 95 to 290 K/ps, with its pressure corrected to DFT's, to 45% of their starting temperature, and then to 300 K in a few ps. VASP, in r²SCAN+rVV10 without spin, then relaxed each glass's atoms and volume at 0 K. Springs kept the hot anions from pairing. So fast a quench leaves more disorder than a real glass has, and the composition may really crystallise or unmix.", "cell": "Number 5 of 6. One cell's values scatter about the glass's.", "atoms_in_the_cell": {"Hf": 14, "La": 8, "N": 4, "O": 60, "Zr": 13}, "structure": {"method": "A learned potential's quench, last relaxed in r²SCAN+rVV10 by our DFT code.", "cubic_cell_side_angstrom": 10.889, "positions_angstrom": {"Hf": [[5.51, 2.5, 10.45], [5.35, 5.53, 8.38], [2.03, 0.17, 7.28], [6.14, 5.35, 5.47], [6.07, 7.71, 3.42], [0.44, 3.19, 2.16], [2.87, 1.98, 4.09], [4.71, 6.59, 0.36], [2.06, 1.31, 10.62], [6.32, 2.65, 3.31], [2.16, 4.59, 9.63], [7.6, 8.86, 6.66], [3.45, 3.91, 1.63], [4.07, 8.39, 6.67]], "La": [[9.4, 7.81, 3.59], [2.52, 6.25, 3.95], [10.41, 10.31, 1.27], [9.13, 6.01, 8.39], [9.26, 4.51, 4.59], [7.66, 2.53, 7.7], [9.8, 0.79, 5.02], [1.71, 8.35, 9.97]], "N": [[5.52, 9.56, 2.55], [7.43, 3.35, 10.29], [3.68, 5.99, 9.52], [8.63, 10.52, 6.81]], "O": [[5.3, 4.4, 0.73], [2.63, 8.7, 2.95], [8.27, 9.08, 1.71], [7.23, 8.97, 4.62], [4.52, 4.62, 6.4], [4.72, 8.56, 4.78], [7.51, 4.0, 2.52], [3.78, 0.35, 3.31], [1.51, 4.49, 0.84], [3.32, 9.35, 8.33], [0.66, 5.94, 9.75], [1.83, 10.36, 0.74], [5.2, 3.5, 8.57], [0.28, 7.84, 1.1], [6.4, 9.75, 10.61], [0.19, 1.08, 7.19], [5.93, 1.7, 1.41], [6.4, 6.27, 9.93], [7.25, 5.03, 7.29], [1.96, 3.86, 3.54], [0.2, 1.69, 0.75], [3.55, 1.14, 8.27], [9.63, 3.7, 8.69], [1.02, 2.68, 9.43], [10.41, 9.83, 3.6], [9.53, 2.87, 6.18], [7.87, 8.1, 8.55], [6.94, 3.53, 5.06], [1.23, 0.75, 4.04], [4.44, 3.27, 3.27], [9.23, 7.56, 6.11], [3.41, 3.05, 10.58], [2.5, 7.2, 6.33], [4.92, 6.15, 4.07], [10.88, 8.17, 8.32], [3.16, 10.19, 5.74], [9.99, 2.63, 3.48], [2.19, 2.08, 6.08], [9.15, 1.1, 9.08], [5.56, 7.0, 6.91], [2.24, 4.04, 7.71], [9.45, 9.45, 10.19], [4.69, 1.7, 5.38], [0.67, 7.66, 4.49], [10.67, 5.49, 2.86], [0.72, 9.64, 6.32], [6.95, 0.75, 3.7], [3.91, 8.42, 0.23], [2.36, 2.12, 1.84], [4.06, 0.45, 10.78], [3.42, 5.95, 1.77], [7.52, 6.34, 4.26], [6.17, 1.15, 9.05], [10.82, 5.34, 6.66], [6.44, 6.92, 1.51], [8.86, 6.41, 0.06], [8.58, 0.98, 1.0], [1.17, 10.71, 9.18], [5.7, 9.77, 7.13], [9.73, 4.05, 0.88]], "Zr": [[5.26, 10.53, 4.54], [7.85, 8.29, 10.61], [9.34, 2.4, 10.57], [6.97, 10.77, 1.62], [10.0, 10.33, 8.33], [0.43, 7.42, 6.53], [1.54, 9.66, 4.35], [3.65, 9.9, 1.66], [0.29, 3.17, 7.48], [3.88, 2.83, 7.03], [10.79, 5.94, 0.81], [5.01, 10.46, 9.14], [7.45, 4.89, 0.73]]}}, "density": {"method": "The volume that VASP's r²SCAN+rVV10 gave after the learned potential's quench.", "known_error": "It was 4% from the measured density (root mean square) in 45 oxide glasses and dense films.", "g_per_cm3": 7.48}, "thermal_conductivity": {"method": "Calculated by the harmonic theory of Allen and Feldman, in r²SCAN+rVV10 without spin, by our plane-wave PAW DFT code. That relaxed the cell's atoms again at its volume, to 0.003 eV/Å, and found its force constants by perturbation theory, at 500 eV and Γ. They were interpolated to 4×4×4 wavevectors, with the long-ranged forces of the Born charges. A mode's diffusivity sums its couplings to the others by the heat flux, and we gave that sum's delta function a Gaussian's standard deviation of 1.1 meV, which is four spacings of the lower half of the modes. The modes have Bose–Einstein statistics, and the structure is frozen at every temperature. Anharmonicity, the long free paths of sound waves, any electrons' heat and a film's interfaces are left out.", "known_error": "It usually reads low, and it failed its check on films. For about 55 bulk oxide glasses at room temperature, it gave a median 0.8 of the measured value, and 0.65 to 1.1 for eight in ten. About a quarter of those were measured as diffusivities, which we multiplied by our own heat capacities. For 19 oxide and nitride films the median was 0.8 too, but that range was 0.5 to 1.6, and it predicted the changes between one laboratory's films no better than assuming none. In–Zn and In–Ga–Zn oxides read 0.45 to 0.75, and no oxide of Hf or Zr could be checked. Other temperatures are nearly unchecked, and the cold values can be much lower still, as Si₃N₄'s was at 100 K.", "at_300_k_w_per_m_k": 0.856, "along_x_y_and_z_at_300_k_w_per_m_k": [0.847, 0.892, 0.828], "by_temperature_w_per_m_k": {"100 K": 0.425, "150 K": 0.591, "200 K": 0.712, "250 K": 0.797, "300 K": 0.856, "400 K": 0.927, "500 K": 0.966, "600 K": 0.989}}, "dielectric_response": {"method": "Perturbation theory in r²SCAN+rVV10 by our DFT code, on a shifted 2×2×2 mesh, with the ions' part from the harmonic modes at Γ. One soft mode can dominate that part in a cell.", "known_error": "These weren't themselves checked against measurements. In 356 oxide cells both constants were a median 2% above those of a method in VASP, whose static constant erred by about 25% against measured oxides. That one was 1.6 to 1.8 times too high for five of nine films with much La or Zr, and only 0.4 to 0.6 of the four highest measured constants, those of Nb₂O₅, SrTa₂O₆, LaLuO₃ and a bismuth borate.", "electronic_dielectric_constant": 4.78, "static_dielectric_constant": 28.4, "mean_born_charges_e": {"Hf": 4.9, "La": 4.36, "N": -3.23, "O": -2.63, "Zr": 5.16}}, "notes_on_the_results": {"remarks": ["1 of the 6 melts showed Bragg peaks at first, and ended amorphous only when cooled again, faster."]}, "run_times": ["r²SCAN+rVV10 relaxation, perturbation theory with a field and Allen–Feldman sums in our DFT code (99 atoms): 698 s on 16 vCPUs (AMD EPYC)."]}